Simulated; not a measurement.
{"formula": "FeTiO3", "space_group": "R-3", "property": "how the gap and the moments change with volume and pressure", "method": {"name": "a calculation under pressure, starting from the crystal as relaxed in optB86b-vdW", "program": "VASP 6.6.1", "run_in": "optB86b-vdW", "as_run": ["VASP calculated the response to pressure, in optB86b-vdW."], "in_general": "The crystal is held at 2% less and more volume, or 1% if its gap is narrow, with its shape and atoms relaxed, in the ground state's own method and magnetic order. The gap is that method's own, and not a hybrid's. No slope counts where the two sides differ widely, as when another band edge or spin state takes over. Our DFT code or VASP gives each cell's forces, stress, moments and levels. Our DFT code relaxes the atoms, and our own scripts do so for VASP, whose stress they correct for its cutoff. They also choose the cells and take differences.", "caveats": ["The ground state's runs didn't search the filling of the open d or f shell, so a state of lower energy, perhaps with a gap, may have been missed."]}, "structure": {"cell": {"a": 5.052, "c": 13.943}, "sites": [["Fe", "6c", 0, 0, 0.1485], ["Ti", "6c", 0, 0, 0.3519], ["O", "18f", 0.0165, 0.3641, 0.9201]], "relaxed_in": "optB86b-vdW", "starting_structure": "a measured one from the Crystallography Open Database"}, "values": {"gap's_slope_with_the_logarithm_of_the_volume_in_eV": null, "gap's_slope_with_pressure_in_meV_per_GPa": null, "least_direct_gap's_slope_with_the_logarithm_of_the_volume_in_eV": null, "growth_of_the_moments_for_1%_more_volume_in_%": 0.01, "bulk_modulus_under_hydrostatic_pressure_in_GPa": 194}, "notes_on_the_results": {"notes": ["VASP calculated the response to pressure, in optB86b-vdW.", "Under pressure: with 2% less and more volume (steps of 0.02 in ln V), and the shape and atoms relaxed, in the same magnetic order, the pressure changes by +4.06 and −3.69 GPa, which is a bulk modulus of 194 GPa. Each 1% of volume changes a by 0.27% and c by 0.45%.", "The integral of the spin density's size, which is 0.81 μB per atom, changes by −0.04% when squeezed and by +0.02% when stretched, so d ln m/d ln V is 0.01. The net moment doesn't change."]}, "run_times": {"this_calculation": ["The learned potential PET-OMat, finite-difference Hessian to precondition DFT's relaxation, 5 runs (10 atoms): 9 to 10 s each on 4 vCPUs (Intel Xeon), summing to 47 s.", "VASP, optB86b-vdW relaxation in a fixed cell, 5 runs (10 atoms, 10×10×10 k-mesh, spin-polarised): from 11 min (2 steps) to 24 min (4 steps) on 16 vCPUs, summing to 80 min.", "Together these used 21 vCPU-hours."]}}